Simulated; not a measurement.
{"formula": "Ca2Fe2O5", "space_group": "Pnma", "property": "relaxed structure and ground state", "method": {"name": "optB88-vdW", "program": "VASP 6.6.1", "in_general": "The crystal is relaxed with density functional theory in VASP, a plane-wave PAW code, using optB88-vdW, a nonlocal van der Waals functional, with spin. DFT starts from a learned potential's guess (PET-MAD or PET-OMat) where that lies near the starting structure, and from the starting structure too where the guess goes far. A few collinear magnetic orders are tried wherever a moment survives, and the relaxation keeps the starting symmetry unless such an order lowers it. All this is at 0 K, for perfectly ordered crystals, without zero-point energy, spin–orbit coupling or a Hubbard U. VASP gives the energies, forces and stresses, and our own optimiser moves the atoms and the cell, with the stress corrected for the finite cutoff.", "caveats": ["This functional's exchange is a GGA's, which makes a magnetic insulator's gap far too narrow, or closes it. In our test rev-vdW-DF2 gave NiCl₂ 1.0 eV, where HSE06 gave 4.2."]}, "notes": ["This functional's exchange is a GGA's, which makes a magnetic insulator's gap far too narrow, or closes it. In our test rev-vdW-DF2 gave NiCl₂ 1.0 eV, where HSE06 gave 4.2."], "values": {"volume_Å3_per_atom": 12.37, "density_g_per_cm3": 4.05, "formation_energy_eV_per_atom": -2.36, "band_gap_eV": 0.22, "least_direct_gap_eV": 0.29, "magnetic_order": "antiferromagnetic", "net_spin_moment_μB_per_formula_unit": 0.0, "largest_atomic_spin_moment_μB": 3.45}, "structure": {"cell": {"a": 5.452, "b": 14.735, "c": 5.544}, "sites": [["Ca", "8d", 0.0356, 0.1101, 0.4839], ["Fe", "4a", 0, 0, 0], ["Fe", "4c", 0.0537, 0.25, 0.941], ["O", "4c", 0.3953, 0.25, 0.8674], ["O", "8d", 0.0289, 0.6404, 0.9209], ["O", "8d", 0.2204, 0.5197, 0.2784]], "relaxed_in": "optB88-vdW", "starting_structure": "a measured one from the Crystallography Open Database", "before_relaxation": {"space_group": "Pnma", "cell": {"a": 5.425, "b": 14.784, "c": 5.593}, "sites": [["Ca", "8d", 0.0184, 0.1079, 0.4769], ["Fe", "4a", 0, 0, 0], ["Fe", "4c", 0.0538, 0.25, 0.9346], ["O", "4c", 0.4035, 0.25, 0.8797], ["O", "8d", 0.0267, 0.641, 0.9226], ["O", "8d", 0.2371, 0.5162, 0.2625]]}}, "measured": ["Measured at 300 K: a = 5.425 Å, b = 14.784 Å and c = 5.593 Å (Kagomiya et al., Physical Chemistry Chemical Physics, 2017; COD 7229416). The relaxed volume is 0.7% smaller. In the measured cell, the relaxed fractional coordinates put every atom within 0.14 Å of its measured place."], "notes_on_the_results": {"notes": ["Relaxed Ca₂Fe₂O₅: space group Pnma, 36 atoms in the primitive cell, 12.37 Å³ per atom, 4.05 g/cm³", "Neighbours: Ca has 6 O at 2.31 to 2.49 Å [1 more O at 2.95 Å]. Fe1 has 6 O (4 at 1.98 and 2 at 2.12 Å) [FeO₆ octahedron]. Fe2 has 4 O (2 at 1.84, 1 at 1.91 and 1 at 1.92 Å) [FeO₄ tetrahedron, angles 104 to 122°]. O1 has 2 Fe at 1.91 and 1.92 Å (129° apart) and 2 Ca at 2.35 Å. O2 has 2 Fe at 1.84 and 2.12 Å and 2 Ca at 2.31 and 2.44 Å. O3 has 2 Fe at 1.98 Å (159° apart) and 3 Ca (1 at 2.34, 1 at 2.44 and 1 at 2.49 Å). The shortest Ca–Fe distance is 3.01 Å, Ca–Ca 3.27 Å and Fe–Fe 3.45 Å.", "Formation energy: −2.360 eV per atom, from fcc Ca (space group Fm-3m), ferromagnetic bcc Fe (space group Im-3m) and O₂ molecules.", "Magnetism: antiferromagnetic, with no net moment. Spins are opposed in all of the Fe2–Fe2 pairs at 3.45 Å and in all of the Fe1–Fe2 pairs at 3.71 Å. The spins form alternating (120) layers, 2.2 Å apart. The pairs that O bridges at over 140° are Fe–O–Fe at 3.89 Å (159°), all opposed. The moments within atomic spheres, whose radii are about 0.4 of each atom's shortest bond and so grow with it, are Fe1 ±3.45, Fe2 ±3.23, O2 ±0.13 μB.", "This is the lowest state found from 39 collinear starts. On one structure close to the final one, rougher runs with fewer k-points give the states these energies in meV per Fe, by the share of pairs that are opposed: this order (all of Fe2–Fe2 at 3.45 Å, all of Fe1–Fe2 at 3.71 Å and all of Fe1–Fe1 at 3.89 Å), −300; none of Fe2–Fe2 at 3.45 Å, all of Fe1–Fe2 at 3.71 Å and none of Fe1–Fe1 at 3.89 Å, −145; all of Fe2–Fe2 at 3.45 Å, none of Fe1–Fe2 at 3.71 Å and all of Fe1–Fe1 at 3.89 Å, −142; parallel, 0. With each relaxed and with the full k-points, this state lies 224 meV per Fe below parallel spins. The list leaves out further states, from −141 up. In the list, the states at −145 and 0 are metals.", "Band gap (optB88-vdW): 0.22 eV, indirect, from the zone-boundary point k = (0, 0, 0.5) to the zone-boundary point k = (0.5, 0, 0). The least direct gap is 0.29 eV, at the zone-boundary point k = (0, 0, 0.5). Here k is in the reciprocal axes of the conventional cell."]}, "run_times": {"this_calculation": ["The learned potential PET-OMat, first guess at the structure, which DFT may not use (36 atoms): 10 s on 4 vCPUs (AMD EPYC).", "VASP, optB88-vdW single point, 43 runs: from 5.0 min (36 atoms, 32 k-points, spin-polarised, light settings) to 43 min (36 atoms, 120 k-points, spin-polarised) on 32 vCPUs, summing to 8.8 h.", "The learned potential PET-OMat, finite-difference Hessian to precondition DFT's relaxation, 5 runs (36 atoms): 9 to 16 s each on 4 vCPUs (Intel Xeon), summing to 59 s.", "VASP, optB88-vdW relaxation, 5 runs (36 atoms, 50 k-points, spin-polarised): from 86 min (8 steps) to 8.0 h (12 steps) on 32 vCPUs (AMD EPYC), summing to 19 h.", "VASP, optB88-vdW single point with band energies (36 atoms, 50 k-points, bands at 168 k-points, spin-polarised): 2.2 h on 32 vCPUs (AMD EPYC).", "Together these used 949 vCPU-hours."]}}